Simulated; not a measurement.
{"formula": "CoPdGa2", "space_group": "P4/mmm", "property": "electric field gradients and quadrupole couplings", "method": {"name": "r²SCAN", "program": "our DFT code", "known_error": "In our tests on 74 crystals, none a known magnet or with a U, 83 quadrupole couplings lay typically 10% from the measured ones, but small ones can be far off, and in four salts with nearly degenerate d orbitals Fe's Mössbauer splittings were mostly 1.6 to 3 times too large."}, "notes": ["The gradients are for atoms at rest. Vzz is the tensor's principal value of largest size. A coupling is the size of eQVzz/h, for the isotope's tabulated quadrupole moment Q (Stone, IAEA, INDC(NDS)-0833, 2021).", "The gradient at Pd is what is left of large parts that cancel. In our repeats of gradients over 0.3 × 10²¹ V/m² that passed our other checks, our DFT code's and VASP's sizes differed by over a quarter at 3 of 36 sites of Pd and 12 of 55 of Pt.", "The gradients are those of the magnetic state, whose order, uneven filling of the orbitals or slight distortion can give a site a gradient or an asymmetry that the structure's symmetry forbids. Where it makes a site's atoms differ, the largest is given. An NQR line leaves out the hyperfine field of that order, which would split it.", "The remaining notes are on the crystal's structure and ground state.", "r²SCAN puts the magnetic metals Cr, Fe and Co too low in energy beside many of their compounds, so one that has been made can seem unstable, most of all where that element is among its competing phases.", "r²SCAN can give a metal moments that are too large, or that the real one lacks, and can choose the wrong order."], "caution": "Some of these results are doubtful; see the notes after them.", "values": {"sites": {"Co": {"Vzz_1e21_V_per_m2": 0.27, "asymmetry": 0.0, "isotope": "59Co", "quadrupole_coupling_size_MHz": 2.76, "highest_NQR_line_MHz": 0.591}, "Pd": {"Vzz_1e21_V_per_m2": -0.46, "asymmetry": 0.0, "isotope": "105Pd", "quadrupole_coupling_size_MHz": 7.33, "highest_NQR_line_MHz": 2.2}, "Ga": {"Vzz_1e21_V_per_m2": 0.69, "asymmetry": 0.0, "Vzz_axis": "along c (towards a neighbouring Ga)", "isotope": "69Ga", "quadrupole_coupling_size_MHz": 2.87, "highest_NQR_line_MHz": 1.43}}}, "structure": {"cell": {"a": 2.962, "c": 5.977}, "sites": [["Co", "1a", 0, 0, 0], ["Pd", "1b", 0, 0, 0.5], ["Ga", "2h", 0.5, 0.5, 0.2258]], "relaxed_in": "r²SCAN", "starting_structure": "a calculated one from the Alexandria database"}, "ground_state": {"method": "r²SCAN", "program": "our DFT code", "energy_above_hull_meV_per_atom": 47, "magnetic_order": "ferromagnetic"}, "notes_on_the_results": {"notes": ["By Löwdin's projections, Ga's p orbital along the axis of Vzz holds 0.77 electrons, and the two across it 0.79 each on average. These counts move charge from anions to cations, so they compare only between sites with like neighbours, and to about 0.03 electron. In our tests an imbalance of under 0.2 electron followed the gradient poorly.", "At Co and Pd, a coarser mesh of k-points may change the gradient by up to a quarter, or by 0.04 × 10²¹ V/m² where it is small."]}, "run_times": {"this_property": ["Our DFT code, r²SCAN single point with electric field gradients, 2 runs (4 atoms, spin-polarised): 42 s (7,200 k-points) and 1.7 min (18,772 k-points) on 16 vCPUs (AMD EPYC).", "Our DFT code, r²SCAN single point (4 atoms, 3,872 k-points, spin-polarised): 69 s on 4 vCPUs (Intel Xeon).", "Together these used 43 vCPU-minutes."]}}